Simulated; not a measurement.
{"formula": "HfZn2Ge", "space_group": "P4/mmm", "property": "orbital make-up of the electronic states", "method": {"name": "r²SCAN, with Löwdin's projections of the states", "program": "our DFT code", "known_error": "In our tests on 61 crystals, our DFT code and VASP agreed within 0.05 eV on a centre and 1 point on a share nine times in ten, but another choice of orbitals often changes a share by 10 to 60% of itself, and typically moves a centre by 0.1 eV, or by 0.3 for an early metal's d and 0.7 for a metal's p."}, "notes": ["Our DFT code projects the states on free atoms' orbitals, made orthogonal by Löwdin's method, and our own script averages over energy, so counts and shares are approximate.", "A shell's centre is the mean energy of the middle 80% of its filled states, over all its element's atoms, and its marks are the means around their 10% and 90% points. Its count includes its share of the bonds, so a formally empty shell has one too.", "In our tests against measurement (in arXiv:1505.05245 and arXiv:2007.11150), r²SCAN put the d states of Zn and Cd 1.6 to 3.2 eV too high.", "Energies are from the Fermi level, and states are counted down to −17 eV. A shell may have gaps between its marks, so its centre is a mean and needn't be a level. Weight in a distant band can pull a mark far out, and the centre too.", "Densities of states are of both spins, and are converged to about 5%, except beside narrow peaks and in dips. Those at the Fermi level are averaged over about 0.1 eV, so beside a steep edge they take in its tail.", "The rest of the states lies in shells that aren't named, such as most elements' outer s, or in no orbital, as between the atoms. Most metals' empty p shells aren't projected on, so their neighbours' counts and shares take in part of that weight.", "These states are calculated without spin–orbit coupling, which would split Hf 5d."], "structure": {"cell": {"a": 3.932, "c": 4.153}, "sites": [["Hf", "1a", 0, 0, 0], ["Zn", "2e", 0, 0.5, 0.5], ["Ge", "1c", 0.5, 0.5, 0]], "relaxed_in": "r²SCAN", "starting_structure": "a calculated one, made by putting other elements into a structure from the Materials Project or the Crystallography Open Database and relaxing it with the learned potential PET-OMat"}, "values": {"filled_shells": {"Hf 5d": {"electrons_per_atom": 3.9, "centre_eV": -2.95, "lower_mark_eV": -7.7, "upper_mark_eV": -0.6}, "Zn 3d": {"electrons_per_atom": 9.9, "centre_eV": -7.93, "lower_mark_eV": -8.3, "upper_mark_eV": -7.5}, "Ge 4s": {"electrons_per_atom": 1.5, "centre_eV": -9.6, "lower_mark_eV": -11.4, "upper_mark_eV": -5.0}, "Ge 4p": {"electrons_per_atom": 3.3, "centre_eV": -4.15, "lower_mark_eV": -7.8, "upper_mark_eV": -1.7}}, "states_at_the_fermi_level_per_eV_per_atom": 0.34, "mean_states_per_eV_per_atom_in_ranges_from_the_fermi_level": {"−1.5 to 0 eV": 0.27, "−0.3 to 0 eV": 0.31, "0 to 0.3 eV": 0.33, "0 to 1.5 eV": 0.39}, "shares_at_the_fermi_level_percent": {"Hf 5d": 48, "Ge 4p": 16, "Ge 4s": 4, "Zn 3d": 2, "the rest": 30}, "states_at_the_fermi_level_per_eV_per_atom_of_its_element": {"Hf 5d": 0.65, "Zn 3d": 0.012, "Ge 4s": 0.057, "Ge 4p": 0.22}}, "ground_state": {"method": "r²SCAN", "program": "our DFT code", "energy_above_hull_meV_per_atom": 37, "magnetic_order": "none"}, "notes_on_the_results": {"notes": ["Within 1.5 eV of the Fermi level the density of states, per eV and atom and averaged over about 0.1 eV, is highest (0.49) at +1.25 eV. Within 1.5 eV of the Fermi level it is lowest (0.23) at −1.15 eV."]}, "run_times": {"this_property": ["Our DFT code, r²SCAN single point with density of states (4 atoms, 9×9×9 k-mesh, 4,624-point k-mesh for the density of states): 23 s on 4 vCPUs (AMD EPYC)."]}}